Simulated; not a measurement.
{"step": "Ge–H → bare Ge + H in a nearby bond", "site": "a dangling bond on Ge, backed by three Ge", "place": "0.6 Å into the Ge from interface 2, the lower (001) face of Ge under Al₂O₃", "stack": "Al₂O₃ on Ge(001)", "series": ["H that leaves one passivated site, to end in a nearby bond (at H116, a dangling bond on Ge, backed by three Ge) in a stack of Al₂O₃ on Ge(001), by the charge", "the step X–H → bare X + H in a nearby bond (X is the site's own atom), at the dangling bonds in a stack of Al₂O₃ on Ge(001)"], "model": "The clean cell has 242 atoms and is 11.4 × 11.4 Å in the plane. It repeats 17 Å of Ge and 13 Å of amorphous Al₂O₃, with no vacuum. The cell is a periodic stack of 17 Å of Ge(001), at its own r²SCAN lattice in the plane, and 13 Å of amorphous Al₂O₃, of about 3.1 g/cm³. The channel's two faces have 25 Ge–O and 4 Ge–H bonds, and 2 Ge–Ge between their own atoms. The film has just enough oxygen to close every shell. The learned potentials NEP89 and PET-MAD melted the film and cooled it over about 140 ps, with restraints that kept the faces' chosen bonds, the layers and a small dipole, and kept it from crystallising. It was chosen from several such quenches for a clean gap and a weak field in the channel, in r²SCAN. r²SCAN made and undid 12 defects in it, to let it settle, and relaxed its atoms and its period. A real interface has many local structures, and this is only one model. ", "method": "Plane-wave PAW DFT in our DFT code, with waves that fade out about a cutoff of 510 eV and end at 561, the one k-point (¼, ¼, ¼) and 0.01 eV of Gaussian smearing. A model of springs sketched routes for this step, with its possible partners and the sides from which they meet. A learned potential followed those, and proposed 2 routes. The meta-GGA r²SCAN took a single point at each one's top, and relaxed the ends of each, with all atoms free in a fixed lattice. It ran a climbing-image nudged elastic band of five inner images on 1 of them. The screened hybrid HSE06 then relaxed that route's ends and band again. The values in the double range-separated hybrid HISS are single points on HSE06's structures. The values in the GGA RPBE are single points on r²SCAN's structures. The periodic images of each stage's fitted dipole are removed by this study's own model of layered dielectrics. Every functional's start, top and end were solved with a search for lower electronic states. This is one step at one site of one model, and another mechanism can be lower. The energies have no vibrations, tunnelling or temperature.", "known_errors": "Against 10 measured activation energies of H₂'s reaction with dangling bonds and of the H's loss, with zero-point terms, HSE06 was 0.35 eV off on average (16% of their size). That missed our marks, but beat predicting no change between like cases. The others' mean misses were: HISS 0.36 eV (17%), r²SCAN 0.39 eV (18%). At the Si and Ge of a channel, its barriers counted from H₂ in the gas were on average 0.33 eV too low (21%), and its energies to free an H atom 0.48 eV too high (18%). Some of the measured barriers count from H₂ dissolved in the oxide, which could move that first error by 0.1 eV (6%) either way. Those are all in Si, SiGe, SiC or SiO₂, and no other material's, passivant's or step's energy was checked. In 162 cases drawn at random, a wider search from another seed found a top over 0.1 eV lower in r²SCAN for 11, by up to 1.05 eV (65% of its barrier). In 124 cases, VASP's r²SCAN barrier on the same structures differed by 0.01 eV on average (0.9%).", "conventions": "The reaction energy is the end's less the start's. Each is this route's own local minimum, with the reactants or the products side by side, and their lowest form can lie well under it. Atoms keep their numbers in the clean stack, but for added ones and the site's own H, which follow those, and z runs across the layers. Each near atom is given in one periodic image, so a bond may cross the cell's edge. An IAO charge is an atom's charge in our DFT code's intrinsic atomic orbitals.", "bonds_in_HSE06": {"broken": ["Ge1–Ge9", "Ge6–H243"], "formed": ["Ge1–H243", "Ge9–H243"]}, "barrier_eV": {"HSE06": 2.04, "HISS": 2.37, "r²SCAN": 1.94, "RPBE": 1.58}, "reverse_barrier_eV": {"HSE06": 0.74, "HISS": 0.85, "r²SCAN": 0.71, "RPBE": 0.58}, "reaction_energy_eV": {"HSE06": 1.3, "HISS": 1.52, "r²SCAN": 1.23, "RPBE": 1.0}, "agreement_of_the_functionals": {"spread_of_the_barrier": "0.79 eV, or 39% of HSE06's barrier", "all_give_the_reaction_energy_one_sign": true}, "paths": {"HSE06": {"distance_along_it_angstrom": [0.0, 0.83, 1.79, 2.54, 3.4, 4.08, 4.73], "uncorrected_energy_eV": [0.0, 0.25, 1.19, 1.21, 2.04, 1.46, 1.3], "lengths_angstrom": {"Ge1–Ge9": [2.49, 2.5, 2.51, 2.49, 2.74, 3.11, 3.34], "Ge1–H243": [4.45, 3.82, 3.22, 2.89, 2.09, 1.65, 1.64], "Ge6–H243": [1.52, 1.51, 1.56, 1.69, 2.13, 2.72, 3.09], "Ge9–H243": [3.41, 2.95, 2.09, 1.71, 1.64, 1.79, 1.77]}}, "r²SCAN": {"distance_along_it_angstrom": [0.0, 0.85, 1.81, 2.5, 3.38, 4.06, 4.72], "uncorrected_energy_eV": [0.0, 0.25, 1.1, 1.11, 1.94, 1.39, 1.23], "lengths_angstrom": {"Ge1–Ge9": [2.49, 2.5, 2.51, 2.49, 2.74, 3.11, 3.33], "Ge1–H243": [4.47, 3.82, 3.23, 2.92, 2.1, 1.66, 1.65], "Ge6–H243": [1.52, 1.51, 1.56, 1.67, 2.14, 2.73, 3.1], "Ge9–H243": [3.42, 2.94, 2.09, 1.73, 1.64, 1.78, 1.75]}}}, "hydrogen's_vibrations_in_r²SCAN": {"moving_atoms_with_all_others_held": ["H243"], "harmonic_modes_per_cm": {"start": [527, 648, 2141], "top": ["842i", 569, 1557], "end": [574, 692, 1607]}, "zero_point_energy_to_add_eV": {"barrier": {"H": -0.074, "D": -0.052}, "reverse_barrier": {"H": -0.046, "D": -0.033}, "reaction_energy": {"H": -0.027, "D": -0.019}}}, "rates": {"about": "Estimates as (kT/h) exp(−barrier/kT), with any zero-point term above, and with no entropy or tunnelling. They are for atoms that already lie as at that end, so the supply of a reactant isn't in them. A barrier under 0.15 eV has none, nor has a path with no top between its ends, or an end that is held or that lies over a dip. The isotope ratio is from the harmonic partition functions of the modes above. An error of 0.1 eV is a factor of 18 at 125 °C, and of 6 at 400 °C.", "forward at 125 °C": {"log10_per_second": {"HSE06": -12.0, "HISS": -16.1, "r²SCAN": -10.7, "RPBE": -6.1}, "spread_in_decades": 10.0, "rate_over_that_with_D_for_every_moving_H": 2.1}, "forward at 400 °C": {"log10_per_second": {"HSE06": -1.6, "HISS": -4.0, "r²SCAN": -0.8, "RPBE": 1.9}, "spread_in_decades": 5.9, "rate_over_that_with_D_for_every_moving_H": 1.7}, "reverse at 125 °C": {"log10_per_second": {"HSE06": 4.1, "HISS": 2.7, "r²SCAN": 4.5, "RPBE": 6.2}, "spread_in_decades": 3.5, "rate_over_that_with_D_for_every_moving_H": 1.6}, "reverse at 400 °C": {"log10_per_second": {"HSE06": 8.0, "HISS": 7.1, "r²SCAN": 8.2, "RPBE": 9.1}, "spread_in_decades": 2.0, "rate_over_that_with_D_for_every_moving_H": 1.5}}, "electrons_in_HSE06": {"gap of Ge, eV": 0.67, "start": {"iao_charges": {"H243": 0.02, "Ge6": 0.11, "Ge1": 0.87, "Ge9": -0.03}}, "top": {"iao_charges": {"H243": 0.06, "Ge6": 0.11, "Ge1": 0.88, "Ge9": 0.02}, "localised orbitals over the valence edge of Ge": [{"eV": -0.69, "spin": "both", "filling": 1.0, "largest_shares": {"Ge6": 0.18, "Ge16": 0.11, "Ge24": 0.05, "Ge3": 0.04}}]}, "end": {"iao_charges": {"H243": -0.13, "Ge6": 0.07, "Ge1": 1.01, "Ge9": 0.16}, "localised orbitals over the valence edge of Ge": [{"eV": -0.75, "spin": "both", "filling": 1.0, "largest_shares": {"Ge6": 0.22, "Ge16": 0.07, "Ge3": 0.05, "Ge9": 0.05}}]}}, "ends_in_HSE06": {"start": [{"atom": "H243", "bonds_angstrom": {"Ge6": 1.517}}, {"atom": "Ge6", "bonds_angstrom": {"H243": 1.517, "Ge16": 2.424, "Ge9": 2.433, "Ge3": 2.477}, "bond_angles_degrees": [100.0, 104.3, 107.8, 110.3, 115.8, 117.7]}, {"atom": "Ge1", "bonds_angstrom": {"O111": 1.741, "O108": 1.909, "Ge9": 2.491, "Ge10": 2.497}, "bond_angles_degrees": [98.9, 99.9, 108.0, 109.8, 119.8, 120.7]}, {"atom": "Ge9", "bonds_angstrom": {"Ge6": 2.433, "Ge17": 2.474, "Ge22": 2.49, "Ge1": 2.491}, "bond_angles_degrees": [99.3, 99.9, 105.6, 111.1, 117.2, 119.7]}], "end": [{"atom": "H243", "bonds_angstrom": {"Ge1": 1.64, "Ge9": 1.771}, "bond_angles_degrees": [156.0]}, {"atom": "Ge6", "bonds_angstrom": {"Ge9": 2.484, "Ge16": 2.515, "Ge3": 2.563}, "bond_angles_degrees": [86.8, 87.9, 93.0]}, {"atom": "Ge1", "bonds_angstrom": {"H243": 1.64, "O111": 1.724, "O108": 1.843, "Ge10": 2.495}, "bond_angles_degrees": [100.9, 102.0, 104.5, 105.3, 109.3, 131.1]}, {"atom": "Ge9", "bonds_angstrom": {"H243": 1.771, "Ge17": 2.46, "Ge22": 2.475, "Ge6": 2.484}, "bond_angles_degrees": [91.7, 98.9, 101.4, 109.5, 116.7, 129.1]}]}, "near_atoms_in_HSE06_angstrom": {"start": {"H243": [-1.65, 1.53, -1.11], "Ge9": [-0.01, -0.02, 1.45], "Ge1": [1.74, -1.11, 0.04], "Ge6": [-1.07, 1.81, 0.26], "O111": [1.29, -2.15, -1.28], "O108": [2.66, 0.26, -0.92], "O137": [0.47, 1.58, -2.43], "O224": [-0.71, -1.36, -2.82], "O115": [-3.06, -0.92, -0.89], "Al197": [-0.39, 0.32, -3.34], "Ge3": [0.76, 3.48, 0.32], "Al183": [2.15, 0.84, -2.67], "Ge22": [-1.39, -1.51, 2.9], "Ge17": [1.45, 1.25, 2.99], "Al176": [-2.51, -1.25, -2.54], "O149": [1.46, -0.42, -3.62], "O219": [-2.2, 0.53, -3.26], "Al159": [0.84, -3.83, -1.31], "Ge16": [-2.82, 2.79, 1.61], "Al191": [0.83, -2.08, -3.55], "O113": [1.26, 3.8, -1.32], "Ge2": [4.07, 1.17, 0.0], "Ge10": [3.03, -2.75, 1.41], "Al158": [0.85, 3.32, -3.03], "Ge27": [0.0, 2.69, 4.39]}, "top, those over 0.1 Å from the start": {"H243": [0.0, 0.0, 0.0], "Ge9": [-0.11, 0.13, 1.63], "Ge6": [-1.23, 1.72, -0.23], "Ge3": [0.67, 3.37, 0.28], "Ge17": [1.56, 1.34, 2.99], "Ge16": [-2.77, 2.71, 1.53]}, "end, those over 0.1 Å from the start": {"H243": [0.65, -0.65, 0.53], "Ge9": [-0.34, 0.3, 1.67], "Ge1": [2.03, -1.23, -0.12], "Ge6": [-1.25, 1.69, -0.18], "O111": [1.4, -2.21, -1.39], "Ge3": [0.64, 3.36, 0.28], "Ge16": [-2.76, 2.73, 1.55], "Ge10": [3.08, -2.84, 1.48]}}, "run_times": ["r²SCAN relaxation in our DFT code (242 atoms): 102 s on 16 vCPUs (AMD EPYC).", "r²SCAN single point with a search for lower states in our DFT code, 2 runs (242 atoms): 150 to 263 s each on 16 vCPUs (AMD EPYC).", "sketches of the reaction's routes from a model of springs: 3 s on 2 vCPUs (AMD EPYC).", "searches for saddles and their ends with a learned potential, and not DFT (242 atoms): 44 s on one shared H100.", "r²SCAN single point in our DFT code, 2 runs (242 atoms): 79 to 222 s each on 16 vCPUs (Intel Xeon).", "r²SCAN relaxation of a reaction's end in our DFT code, 4 runs (242 atoms): 187 to 415 s each on 16 vCPUs (Intel Xeon).", "r²SCAN elastic band in our DFT code (242 atoms): 551 s on 32 vCPUs (AMD EPYC).", "r²SCAN single point with a search for lower states in our DFT code, 3 runs (242 atoms): 13 to 14 s each on one H100.", "HSE06 relaxation in our DFT code (242 atoms): 231 s on 32 vCPUs (AMD EPYC).", "HSE06 single point with a search for lower states in our DFT code (242 atoms): 51 s on one H100.", "HSE06 relaxation of a reaction's end in our DFT code, 2 runs (242 atoms): 250 to 380 s each on 32 vCPUs (Intel Xeon).", "HSE06 elastic band in our DFT code (242 atoms): 1,908 s on 32 vCPUs (AMD EPYC).", "HSE06 single point with a search for lower states in our DFT code, 4 runs (242 atoms): 873 to 2,740 s each on 32 vCPUs (AMD EPYC, Intel Xeon).", "HISS single point with a search for lower states in our DFT code, 4 runs (242 atoms): 1,072 to 2,137 s each on 32 vCPUs (AMD EPYC, Intel Xeon).", "HISS single point with a search for lower states in our DFT code (242 atoms): 83 s on one H200.", "RPBE single point with a search for lower states in our DFT code, 3 runs (242 atoms): 12 s each on one H100.", "RPBE single point with a search for lower states in our DFT code, 2 runs (242 atoms): 232 to 556 s each on 16 vCPUs (Intel Xeon).", "r²SCAN displacements of hydrogen in our DFT code, 3 runs (242 atoms): 289 to 611 s each on 16 vCPUs (AMD EPYC, Intel Xeon)."]}